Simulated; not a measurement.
{"formula": "BiPd2Te2", "space_group": "P6_3/mmc", "property": "one free layer's structure and bands, and the energy to peel it off the crystal", "method": {"name": "r²SCAN+rVV10", "program": "dft", "known_error": "In our tests its exfoliation energies lay within the wide scatter of measurements for three crystals and 35% under the one measurement for a fourth, and of gapless layers only graphene has been compared, whose work function it put 0.3 eV too low."}, "notes": ["The layer's values leave out spin–orbit coupling.", "The shortest contact between the crystal's layers is Te–Te.", "The layer was relaxed with about 14 Å of vacuum between its images, keeping its symmetry, and wasn't tested for distortions or unstable vibrations. Its cell is converged to about 0.3% by its stress, with any steps made between relaxations in fixed cells.", "The space group and the ground state are the bulk crystal's, as are the sizes of the errors in the later notes, though their warnings about the method hold for the layer too."], "structure": {"free_layer": {"layer_group_in_its_standard_setting": "p-6m2", "cell": {"a": 4.19, "b": 4.19, "gamma": 120.0}, "columns": ["element", "x", "y", "height_Å"], "atoms": [["Bi", 0.3333, 0.6667, 0.0], ["Pd", 0.6667, 0.3333, -1.476], ["Pd", 0.6667, 0.3333, 1.476], ["Te", 0.0, 0.0, -2.623], ["Te", 0.0, 0.0, 2.623]], "relaxed_in": "r²SCAN+rVV10"}, "bulk_crystal": {"cell": {"a": 4.19, "c": 15.664}, "sites": [["Bi", "2c", "1/3", "2/3", 0.25], ["Pd", "4e", 0, 0, 0.1571], ["Te", "4f", "1/3", "2/3", 0.5794]], "relaxed_in": "r²SCAN+rVV10", "starting_structure": "a calculated one from the Alexandria database"}}, "values": {"exfoliation_energy_meV_per_Å2": 37.6, "exfoliation_energy_meV_per_atom": 114, "layer_band_gap_eV": 0.0, "layer_states_at_fermi_level_per_eV_per_atom": 0.49, "layer_work_function_eV": 5.07, "layer_magnetic_order": "none", "layer_thickness_between_outermost_nuclei_Å": 5.25, "layer_strain_when_freed_percent": 0.0, "layer_spacing_in_the_crystal_Å": 7.83, "shortest_contact_between_layers_Å": 3.47}, "ground_state": {"method": "r²SCAN+rVV10", "program": "dft", "energy_above_hull_meV_per_atom": 30, "magnetic_order": "none"}, "run_times": {"this_property": ["r²SCAN+rVV10 single point, 6 runs (10 atoms, 845 k-points): 9 to 53 s each on 16 vCPUs (AMD EPYC), summing to 2.7 min.", "r²SCAN+rVV10 single point, 4 runs (5 atoms, 169 k-points, cell with vacuum): from 13 s to 25 s (spin-polarised) on 4 vCPUs (AMD EPYC), summing to 70 s.", "r²SCAN+rVV10 relaxation in a fixed cell, 2 runs (5 atoms, 169 k-points, cell with vacuum): 20 s (5 steps) and 20 s (4 steps) on 4 vCPUs (AMD EPYC).", "r²SCAN+rVV10 single point with band energies (5 atoms, 169 k-points, bands at 96 k-points, cell with vacuum): 13 s on 16 vCPUs (AMD EPYC).", "Together these used 54 vCPU-minutes."]}}